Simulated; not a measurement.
{"formula": "Fe3ZnGe", "space_group": "R-3m", "property": "relaxed structure and formation energy", "method": {"name": "r²SCAN", "program": "dft", "known_error": "On magnetic metals in our tests, it missed measured formation enthalpies by 0.08 eV per atom and volumes by 2% on average. Its competing phases and elements may have used any of our builds. Put on one zero, their energies agreed within 0.13 meV per atom in nine of ten, but about one magnetic run in fifty ended in another state."}, "notes": ["A learned potential took the relaxation's first steps, and DFT finished it. No distortion of lower symmetry was looked for, except any that an order of spins or orbitals brings, so the crystal may be unstable against one.", "The hull is built from a list of measured and predicted phases of these elements, in the same method. Most of those were relaxed by a learned potential and then loosely by DFT, which in a few left the potential's cell as it was.", "In our tests the cohesive energies of 22 transition metals missed by 0.4 eV per atom on average, and a compound carries its elements' errors in proportion.", "The states at the Fermi level are averaged over about 0.1 eV.", "The formation energy is relative to ferromagnetic bcc Fe, hcp Zn and diamond Ge.", "Our list of phases has no other structure of this formula, so none was compared.", "r²SCAN puts the magnetic metals Cr, Fe and Co too low in energy beside many of their compounds, so one that has been made can seem unstable, most of all where that element is among its competing phases. In our tests, the formation energies of CoSb, Co₂P, Zr₂Co, HfCo₂, FeGe, FeSi and Cr₃Si lay about 0.1 to 0.2 eV per atom above measured ones, but those of Pt's alloys with Cr or Fe (CrPt₃, FePt, FePt₃ and Fe₃Pt) lay about as far below.", "r²SCAN can give a metal moments that are too large, or that the real one lacks, and can choose the wrong order."], "structure": {"cell": {"a": 5.074, "c": 18.356}, "sites": [["Fe", "18h", 0.167, 0.833, 0.2229], ["Zn", "6c", 0, 0, 0.1026], ["Ge", "6c", 0, 0, 0.3322]], "relaxed_in": "r²SCAN", "before_relaxation": {"source": "a calculated one from the Alexandria database", "space_group": "R-3m", "cell": {"a": 5.078, "c": 17.904}, "sites": [["Fe", "18h", 0.1665, 0.8335, 0.222], ["Zn", "6c", 0, 0, 0.099], ["Ge", "6c", 0, 0, 0.3338]]}}, "values": {"formation_energy_eV_per_atom": 0.083, "energy_above_hull_meV_per_atom": 144, "cohesive_energy_eV_per_atom": 3.79, "band_gap_eV": 0.0, "states_at_fermi_level_per_eV_per_atom": 0.54, "unenhanced_sommerfeld_coefficient_mJ_per_K2_per_mol_of_atoms": 1.26, "density_g_per_cm3": 7.44, "volume_Å3_per_atom": 13.64, "magnetic_order": "antiferromagnetic", "kind_of_order_is_decided_in_this_method": true, "net_moment_μB_per_formula_unit": 0.0, "dimensions_of_bonding": 3, "is_polar": false, "nearest_neighbours_Å": {"Fe–Ge": 2.49, "Fe–Zn": 2.54}, "neighbours": {"Fe": "2 Ge at 2.49 and 2.52 Å, 6 Fe (4 at 2.53 and 2 at 2.54 Å) and 3 Zn (2 at 2.54 and 1 at 2.65 Å)", "Zn": "9 Fe (6 at 2.54 and 3 at 2.65 Å)", "Ge": "6 Fe (3 at 2.49 and 3 at 2.52 Å) and 3 Ge at 2.93 Å"}, "shortest_distances_of_other_pairs_Å": {"Zn–Ge": 3.47, "Zn–Zn": 3.76}, "lowest_mixture_of_other_formulas": [{"formula": "Fe3Ge", "space_group": "Pm-3m", "share_of_atoms": 0.779, "formation_energy_eV_per_atom": -0.075, "structure_is_from": "the Materials Project"}, {"formula": "FeZn13", "space_group": "C2/m", "share_of_atoms": 0.215, "formation_energy_eV_per_atom": -0.009, "structure_is_from": "the Materials Project"}, {"formula": "Ge", "share_of_atoms": 0.005}], "energy_above_that_mixture_meV_per_atom": 144}, "run_times": {"relaxation_and_ground_state": ["The learned potential PET-OMat, first guess at the structure, which DFT may not use (10 atoms): 9 s on 4 vCPUs (Intel Xeon).", "r²SCAN single point, 5 runs (10 atoms): from 11 s (320 k-points, light settings) to 26 s (320 k-points, spin-polarised, light settings) on 4 vCPUs (Intel Xeon), summing to 96 s.", "r²SCAN single point, 15 runs (spin-polarised): from 5 s (20 atoms, 200 k-points, light settings) to 29 s (10 atoms, 320 k-points, light settings) on 16 vCPUs, summing to 3.5 min.", "r²SCAN relaxation, 5 runs (spin-polarised): from 8 s (10 atoms, 320 k-points, 6 steps) to 63 s (10 atoms, 320 k-points, 12 steps) on 16 vCPUs, summing to 2.8 min.", "r²SCAN single point with band energies (20 atoms, 400 k-points, bands at 104 k-points, spin-polarised): 79 s on 16 vCPUs (Intel Xeon).", "Together these used 2.1 vCPU-hours."]}}